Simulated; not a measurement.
{"material": "amorphous Ge₂₆Sn₁₀Se₆₄", "nominal_atomic_percent": {"Ge": 26.0, "Se": 64.0, "Sn": 10.0}, "how_its_cells_were_made": "A learned potential (a NEP) cooled 6 melts of about 100 atoms (starting temperature 1200 K) at 0.7 K/ps, under 0.3 GPa, and another, PET-MAD, annealed them. VASP, in r²SCAN+rVV10 without spin, then relaxed each glass's atoms and volume at 0 K. The melts were cooled under a load, which was chosen to bring six trial glasses near their measured densities. So fast a quench leaves more disorder than a real glass has, and the composition may really crystallise or unmix.", "cell": "Number 3 of 6. One cell's values scatter about the glass's.", "atoms_in_the_cell": {"Ge": 26, "Se": 64, "Sn": 10}, "structure": {"method": "A learned potential's quench, last relaxed in r²SCAN+rVV10 by our DFT code.", "cubic_cell_side_angstrom": 14.505, "positions_angstrom": {"Ge": [[2.08, 9.04, 12.93], [13.46, 0.8, 0.63], [11.44, 11.45, 12.55], [5.39, 1.42, 13.74], [4.24, 8.43, 6.03], [9.93, 5.56, 12.94], [2.72, 1.04, 4.39], [8.45, 4.43, 5.29], [3.3, 6.75, 0.42], [10.42, 13.39, 0.24], [6.01, 3.36, 10.6], [1.41, 10.9, 6.54], [6.15, 1.59, 5.65], [2.11, 11.23, 9.53], [11.98, 8.04, 3.44], [9.72, 3.25, 10.87], [7.01, 12.43, 14.02], [11.16, 12.83, 7.2], [6.18, 9.58, 8.33], [13.19, 3.45, 9.93], [9.01, 7.65, 3.93], [0.15, 13.03, 12.26], [0.73, 7.41, 2.09], [14.38, 14.21, 6.22], [0.55, 1.35, 3.18], [4.41, 14.16, 1.5]], "Se": [[5.42, 3.63, 12.9], [10.58, 3.34, 5.35], [10.52, 6.33, 2.66], [4.21, 2.26, 9.5], [1.32, 11.83, 13.88], [14.47, 8.52, 11.51], [0.32, 10.05, 8.48], [7.85, 1.96, 10.13], [10.36, 9.58, 4.23], [7.9, 8.59, 9.49], [7.07, 3.38, 6.89], [2.08, 0.64, 6.67], [13.48, 5.36, 8.51], [3.62, 13.51, 3.62], [5.5, 14.48, 7.15], [11.16, 13.44, 4.86], [13.57, 4.26, 12.11], [6.09, 1.33, 1.49], [8.07, 6.66, 13.77], [13.54, 1.65, 5.04], [0.11, 5.9, 3.85], [0.54, 2.09, 9.26], [13.5, 9.01, 1.88], [7.68, 0.59, 4.14], [13.36, 7.31, 5.24], [6.25, 9.69, 5.9], [0.22, 13.82, 1.98], [4.3, 2.76, 4.58], [6.73, 14.37, 12.56], [3.1, 0.68, 14.23], [13.18, 13.82, 8.17], [4.35, 6.19, 5.23], [1.01, 6.07, 0.15], [6.12, 11.84, 9.09], [11.78, 6.61, 13.86], [3.5, 10.11, 11.07], [3.27, 11.93, 7.58], [8.47, 12.72, 1.39], [13.13, 11.81, 10.97], [11.36, 2.06, 9.59], [0.13, 12.21, 4.96], [8.53, 6.66, 6.05], [11.18, 0.85, 1.32], [10.55, 10.78, 7.88], [2.87, 8.47, 2.02], [9.38, 14.38, 7.94], [4.41, 4.92, 1.42], [6.07, 5.52, 9.73], [2.2, 9.22, 5.06], [14.36, 2.86, 1.5], [4.1, 8.25, 8.38], [7.07, 8.32, 2.67], [13.73, 0.68, 12.78], [9.83, 5.55, 10.5], [10.56, 9.4, 11.91], [6.97, 10.49, 12.8], [9.95, 3.15, 13.2], [12.14, 11.75, 0.3], [5.0, 11.96, 0.8], [2.6, 5.49, 10.79], [9.95, 13.35, 12.4], [1.72, 13.47, 10.47], [4.24, 7.58, 13.01], [7.63, 4.28, 3.08]], "Sn": [[0.14, 6.19, 10.75], [3.69, 12.55, 12.59], [7.39, 12.62, 6.74], [5.84, 6.13, 3.14], [0.96, 3.4, 6.94], [3.86, 4.89, 8.4], [9.74, 0.93, 5.59], [8.61, 10.99, 10.55], [2.27, 2.88, 11.4], [9.89, 8.47, 0.04]]}}, "density": {"method": "The volume that VASP's r²SCAN+rVV10 gave after the learned potential's quench.", "known_error": "It was about 4% under the measured density in 32 chalcogenide glasses and films.", "g_per_cm3": 4.42}, "thermal_conductivity": {"method": "Calculated by the harmonic theory of Allen and Feldman, in r²SCAN+rVV10 without spin, by our plane-wave PAW DFT code. That relaxed the cell's atoms again at its volume, to 0.003 eV/Å, and found its force constants by perturbation theory, at 300 eV and Γ. They were interpolated to 4×4×4 wavevectors, with the long-ranged forces of the Born charges. A mode's diffusivity sums its couplings to the others by the heat flux, and we gave that sum's delta function a Gaussian's standard deviation of 0.4 meV, which is four spacings of the lower half of the modes. The modes have Bose–Einstein statistics, and the structure is frozen at every temperature. Anharmonicity, the long free paths of sound waves, any electrons' heat and a film's interfaces are left out.", "known_error": "It usually reads low, and it failed its check on changes. For about 35 chalcogenide glasses and films at room temperature, it gave a median of about 0.75 of the measured value, and 0.6 to 1.15 for eight in ten. Most bulk selenides read about 0.7, as did Ge₂Sb₂Te₅, the best-measured film, while one laboratory's films and two Te-rich glasses mostly read high. It followed the changes among bulk Ge–Ga–Se glasses, but among like tellurides it did worse than assuming none. Other temperatures are unchecked, and many such glasses soften or crystallise below 600 K.", "at_300_k_w_per_m_k": 0.142, "along_x_y_and_z_at_300_k_w_per_m_k": [0.186, 0.103, 0.136], "by_temperature_w_per_m_k": {"100 K": 0.126, "150 K": 0.135, "200 K": 0.139, "250 K": 0.141, "300 K": 0.142, "400 K": 0.143, "500 K": 0.144, "600 K": 0.144}}, "dielectric_response": {"method": "Perturbation theory in r²SCAN+rVV10 by our DFT code, on one shifted k-point, with the ions' part from the harmonic modes at Γ. One soft mode can dominate that part in a cell.", "known_error": "These weren't checked against measurements, and defect levels in a quenched cell's gap can inflate them. In 99 chalcogenide cells the electronic constant was a median 6% above that of a method in VASP, and the static one 9%. In this cell, the program warned that the k-points may be too few for this response.", "electronic_dielectric_constant": 6.86, "static_dielectric_constant": 12.1, "mean_born_charges_e": {"Ge": 2.34, "Se": -1.37, "Sn": 2.66}}, "run_times": ["r²SCAN+rVV10 relaxation, perturbation theory with a field and Allen–Feldman sums in our DFT code (100 atoms): 1,074 s on 16 vCPUs (AMD EPYC)."]}